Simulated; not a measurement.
{"formula": "Sc4ZrCo", "space_group": "C2/m", "property": "magnetic moments under pressure", "method": {"name": "r²SCAN, from cells of slightly less and more volume with the shape and atoms relaxed, at 0 K", "program": "dft", "known_error": "In our tests of r²SCAN on three strongly magnetic metals, the net moment's fall with pressure was within 12% of the measured one in two of them, but three times too small in YFe₂, and in 29 crystals whose d ln m/d ln V was 1 or more, another meta-GGA found no magnetic order in half, and typically differed by a factor of two in the rest."}, "notes": ["The remaining notes are on the crystal's structure and ground state.", "r²SCAN puts the magnetic metals Cr, Fe and Co too low in energy beside many of their compounds, so one that has been made can seem unstable, most of all where that element is among its competing phases.", "r²SCAN can give a metal moments that are too large, or that the real one lacks, and can choose the wrong order."], "structure": {"cell": {"a": 11.097, "b": 3.271, "c": 7.613, "beta": 111.46}, "sites": [["Sc", "4i", 0.3337, 0, 0.2056], ["Sc", "4i", 0.3682, 0, 0.6352], ["Zr", "2a", 0, 0, 0], ["Co", "2c", 0, 0, 0.5]], "relaxed_in": "r²SCAN", "starting_structure": "a calculated one from the Alexandria database"}, "values": {"log_moment_slope_with_log_volume": 2.51, "hydrostatic_bulk_modulus_GPa": 65.6}, "ground_state": {"method": "r²SCAN", "program": "dft", "energy_above_hull_meV_per_atom": 57, "magnetic_order": "ferrimagnetic"}, "notes_on_the_results": {"notes": ["With 2% less and more volume (steps of 0.02 in ln V), and the shape and atoms relaxed, in the same magnetic order, the pressure changes by +1.36 and −1.27 GPa, which is a bulk modulus of 65.6 GPa. Each 1% of volume changes a by 0.38%, b by 0.24% and c by 0.36%, and the angles too.", "The integral of the spin density's size, which is 0.52 μB per atom, changes by −5.13% when squeezed and by +4.90% when stretched, so d ln m/d ln V is 2.51. The net moment changes by +0.052 and −0.051 μB per formula unit."]}, "run_times": {"this_property": ["r²SCAN relaxation in a fixed cell, 7 runs (6 atoms, 800 k-points, spin-polarised): from 26 s (2 steps) to 1.8 min (4 steps) on 16 vCPUs, summing to 7.4 min."]}}